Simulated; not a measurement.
{"formula": "PSe", "space_group": "C2/m", "property": "spin–orbit splittings at the band edges", "method": {"name": "r²SCAN with spin–orbit coupling", "program": "dft", "known_error": "In our tests on 11 semiconductors with no atom heavier than tellurium, r²SCAN's split-off energies were typically 5% under the measured ones (in Carrier and Wei, arXiv:cond-mat/0403409), while its gaps are usually too narrow, and its spin splittings have had only one test against measurement (Sakano et al., arXiv:1205.3005)."}, "notes": ["The bands, and so the gap, were made self-consistent with spin–orbit coupling, with no atom moved.", "The crystal has an inversion, which with time reversal keeps every level twofold, so no band's spins are split.", "Coordinates of k are in the reciprocal axes of the conventional cell.", "The remaining notes are on the crystal's structure and ground state.", "The gap in r²SCAN+rVV10 is typically 20 to 30% too narrow, by our tests."], "caution": "The crystal's structure or ground state is in some doubt; see the notes after the results.", "structure": {"cell": {"a": 10.965, "b": 3.349, "c": 6.811, "beta": 118.79}, "sites": [["P", "4i", 0.0592, 0, 0.1867], ["Se", "4i", 0.2911, 0, 0.7963]], "relaxed_in": "r²SCAN+rVV10", "starting_structure": "a calculated one from the Alexandria database"}, "values": {"r²SCAN_gap_without_the_coupling_eV": 1.28, "r²SCAN_gap_with_the_coupling_eV": 1.27, "valence_top_at": "near k = (0.99, 0.16, −0.49)", "conduction_bottom_at": "near k = (1.05, 0, −0.17)", "valence_spin_splitting_meV": 0, "valence_spin_splitting_coefficient_α_eV_Å": 0, "conduction_spin_splitting_meV": 0, "conduction_spin_splitting_coefficient_α_eV_Å": 0}, "ground_state": {"method": "r²SCAN+rVV10", "program": "dft", "energy_above_hull_meV_per_atom": 76, "magnetic_order": "none"}, "notes_on_the_results": {"notes": ["Without the coupling, neither edge is a threefold level that lies clear of the other bands, so no split-off energy is given.", "The remaining notes are on the crystal's structure and ground state.", "The crystal lies 76 meV per atom above another structure of this formula, one from the Materials Project in space group P2_1/c."]}, "run_times": {"this_property": ["r²SCAN single point, 2 runs (4 atoms): 7 s (108 k-points) and 21 s (400 k-points) on 4 vCPUs (Intel Xeon).", "r²SCAN single point with band energies, 4 runs (4 atoms, 108 k-points): from 5 s (bands at 10 k-points) to 22 s (bands at 157 k-points) on 4 vCPUs (Intel Xeon), summing to 43 s.", "r²SCAN+SOC single point with band energies (4 atoms, 108 k-points, with a search for the band edges over many further k-points): 3 s on 16 vCPUs (AMD EPYC).", "Together these used 5.5 vCPU-minutes."]}}